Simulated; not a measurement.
{"formula": "Cr4PuSe8", "space_group": "R-3m", "property": "plasma frequency and Fermi velocity", "method": {"name": "r²SCAN", "program": "The DFT code and BoltzTraP2 26.3.1", "known_error": "In our tests on 28 metals, its plasma frequencies missed the measured ones by 13% in the median and were mostly too high, most of all in the magnets Fe and FeSn, at 1.7 and 2.6 times the measured."}, "notes": ["BoltzTraP2 interpolated the bands from 580 irreducible k-points. The sums over the Fermi surface are at 300 K, without spin–orbit coupling. The plasma frequency is Drude's, unscreened. All electrons are taken to have one mean free path λ, which isn't calculated. Correlations that make electrons heavier are left out.", "In reality an actinide's 5f bands are much changed by spin–orbit coupling and by correlation, which are left out, so these figures are only a rough guide wherever those bands reach the Fermi level.", "These are the figures of the magnetic order that is given, and can change much with that order.", "The remaining notes are on the crystal's structure and ground state.", "A partly filled 5f shell has several states in r²SCAN, and a calculation can end in one that is up to 0.1 eV per atom above the lowest, with another gap and another ranking of the magnetic orders.", "r²SCAN puts the filled 5f levels of plutonium too high and the empty ones too low, which can close a gap, and then makes its magnetic order unreliable.", "Without a U, r²SCAN can turn an insulating sulfide or selenide with moments into a metal, as r²SCAN did GaV₄S₈ in our tests, though most such metals had no gap in HSE06 either.", "r²SCAN can give a metal moments that are too large, or that the real one lacks, and can choose the wrong order."], "caution": "The crystal's structure or ground state is in some doubt; see the notes after the results.", "structure": {"cell": {"a": 7.375, "c": 19.138}, "sites": [["Cr", "3a", 0, 0, 0], ["Cr", "9e", 0.5, 0, 0], ["Pu", "3b", 0, 0, 0.5], ["Se", "6c", 0, 0, 0.2607], ["Se", "18h", 0.1633, 0.8367, 0.0726]], "relaxed_in": "r²SCAN", "starting_structure": "a calculated one from the Alexandria database"}, "values": {"plasma_frequency_eV": 0.49, "rms_fermi_velocity_1e5_m_per_s": 0.62, "resistivity_times_mean_free_path_1e-16_ohm_m2": 148, "lowest_plasma_frequency_eV": 0.41, "highest_plasma_frequency_eV": 0.61, "resistivity_times_mean_free_path_along_best_axis_1e-16_ohm_m2": 100, "resistivity_times_mean_free_path_along_worst_axis_1e-16_ohm_m2": 196, "spin_polarisation_of_current_percent": 100}, "ground_state": {"method": "r²SCAN", "program": "dft", "energy_above_hull_meV_per_atom": 37, "magnetic_order": "ferromagnetic", "kind_of_order_is_decided_in_this_method": false}, "notes_on_the_results": {"notes": ["The plasma frequency is 0.41 eV in the ab plane and 0.61 along c, with a root mean square of 0.49.", "The resistivity times λ is 196 × 10⁻¹⁶ Ω m² in the ab plane and 100 along c, with a harmonic mean of 148.", "The mean plasma frequency is 0.49 eV for the majority spin and 0.02 eV for the minority spin, which add in squares. In these sums the two spins have 0.55 and 0.00 states per eV and atom. With one relaxation time, the current's spin polarisation is 100%, in favour of the majority spin.", "The remaining notes are on the crystal's structure and ground state.", "The search of magnetic orders also led to another form, with space group R-3m and 23.48 Å³ per atom, which is 5 meV per atom lower, and which the energy above the hull doesn't count.", "The ground state's moments on plutonium are the spins alone, without the orbital moments that spin–orbit coupling brings. The real moments on plutonium, and their order, may be quite different, or they may vanish.", "The magnetic order is undecided, since the lowest states are too close to rank with confidence."]}, "run_times": {"this_property": ["r²SCAN single point with band energies, 8 runs (13 atoms, 400 k-points, spin-polarised): from 1.8 min (bands at 40 k-points) to 3.4 min (bands at 290 k-points) on 16 vCPUs (Intel Xeon), summing to 20 min.", "BoltzTraP2, band interpolation and Boltzmann transport, 4 runs (13 atoms, 10 bands): from 3 s (40 irreducible k-points) to 7 s (580 irreducible k-points) on 4 vCPUs (AMD EPYC), summing to 17 s.", "Together these used 5.4 vCPU-hours."]}}